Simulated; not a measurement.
{"formula": "Ce2UTaN4", "space_group": "P2/m", "property": "band gap", "method": {"name": "HSE06, without phonons or spin–orbit coupling", "program": "dft", "known_error": "In our tests HSE06 left no gap in two magnets that are measured to have one of about 1 eV or more."}, "notes": ["The calculation keeps the crystal's symmetry, so it could miss a gap that needs orbitals or charges to order, or atoms to pair.", "The remaining notes are on the crystal's structure and ground state.", "r²SCAN leaves the 4f electron of trivalent Ce at the Fermi level, which can make an insulator a metal. A partly filled 4f shell has several states in r²SCAN, and a calculation can end in one that is up to 0.1 eV per atom above the lowest.", "A partly filled 5f shell has several states in r²SCAN, and a calculation can end in one that is up to 0.1 eV per atom above the lowest, with another gap and another ranking of the magnetic orders. In our tests, r²SCAN's volumes for metals with moments on uranium ran from 4% too small to 7% too large. In our tests against measurement, r²SCAN bound U₂N₃ too strongly, by 0.12 to 0.15 eV per atom, though it had UN's formation energy right.", "DFT can miss strong correlation in the 5f bands of uranium, so the real states at the Fermi level may be quite different.", "r²SCAN can give a metal moments that are too large, or that the real one lacks, and can choose the wrong order."], "caution": "The crystal's structure or ground state is in some doubt; see the notes after the results.", "structure": {"cell": {"a": 5.825, "b": 3.344, "c": 6.003, "beta": 107.97}, "sites": [["Ce", "1a", 0, 0, 0], ["Ce", "1e", 0.5, 0.5, 0], ["U", "1f", 0, 0.5, 0.5], ["Ta", "1g", 0.5, 0, 0.5], ["N", "2m", 0.2567, 0, 0.7122], ["N", "2n", 0.2795, 0.5, 0.2955]], "relaxed_in": "r²SCAN", "starting_structure": "a calculated one from the Alexandria database"}, "values": {"band_gap_eV": 0.0}, "ground_state": {"method": "r²SCAN", "program": "dft", "energy_above_hull_meV_per_atom": 33, "band_gap_eV": 0.0, "band_gap_with_spin_orbit_eV": 0.0, "magnetic_order": "ferrimagnetic", "kind_of_order_is_decided_in_this_method": false}, "notes_on_the_results": {"notes": ["Neither spin has a gap at the Fermi level in HSE06.", "The remaining notes are on the crystal's structure and ground state.", "The ground state's moments on uranium are the spins alone, without the orbital moments that spin–orbit coupling brings. The real moments on uranium, and their order, may be quite different, and in many such metals they vanish.", "The magnetic order is undecided, since the lowest states are too close to rank with confidence."]}, "run_times": {"this_property": ["HSE06 single point with band energies, 2 runs (8 atoms, 128 k-points, bands at 11 k-points, spin-polarised): 10 to 22 min each on 16 vCPUs (Intel Xeon).", "PBEsol+U single point, with its SCF unconverged (8 atoms, 45 k-points, spin-polarised): 1.8 min on 4 vCPUs (Intel Xeon).", "PBEsol+U single point, 3 runs (8 atoms, 45 k-points, spin-polarised): 12 s to 2.1 min each on 4 vCPUs (Intel Xeon), summing to 2.7 min.", "PBEsol+U search for the lowest filling of the orbitals (8 atoms, 45 k-points, spin-polarised, light settings): 45 s on 4 vCPUs (Intel Xeon).", "Together these used 8.9 vCPU-hours."]}}